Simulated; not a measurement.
{"formula": "RbNaTaCl6", "space_group": "P-31c", "property": "magnetic ground state among collinear orders", "method": {"name": "r²SCAN+rVV10", "program": "dft", "known_error": "On insulators without a U in our tests, it told rightly whether a magnet has a net moment or is an antiferromagnet in 124 of 135, missed measured ordered moments by 0.4 μB on average, and gave an order to 9 of 22 that really have none. Its competing phases and elements may have used any of our builds. Put on one zero, their energies agreed within 0.13 meV per atom in nine of ten, but about one magnetic run in fifty ended in another state."}, "notes": ["The moments are spins alone, and a site's is that within a sphere whose radius is about 0.4 of its atom's shortest bond. That holds only a third to three quarters of a 4d or 5d ion's spin.", "The values with spin–orbit coupling rest on a further run, with no atom moved and the spins started along c. All the others leave it out.", "Without a U, the gap in r²SCAN+rVV10 of a compound with moments on an open d shell can be several times too narrow.", "The magnetic orders were compared without spin–orbit coupling, which is strong on Ta, and can change which is lowest."], "caution": "Some of these results are doubtful; see the notes after them.", "structure": {"cell": {"a": 6.816, "c": 13.714}, "sites": [["Rb", "2b", 0, 0, 0], ["Na", "2c", "1/3", "2/3", 0.25], ["Ta", "2d", "2/3", "1/3", 0.25], ["Cl", "12i", 0.038, 0.3873, 0.647]], "relaxed_in": "r²SCAN+rVV10", "starting_structure": "a calculated one from the Alexandria database"}, "values": {"magnetic_order": "ferromagnetic", "kind_of_order_is_decided_in_this_method": false, "net_moment_μB_per_formula_unit": 1.0, "magnetisation_T": 0.042, "site_moments_μB": {"Ta": 0.56}, "with_spin_orbit": {"sizes_of_spin_moments_μB": {"Ta": 0.54}, "net_spin_moment_μB_per_formula_unit": 0.98}, "without_it_on_the_same_k_points": {"sizes_of_spin_moments_μB": {"Ta": 0.56}, "net_spin_moment_μB_per_formula_unit": 1.0}, "list_of_orders_from_another_structure_or_filling": [{"order": "spins opposed in half of the Ta–Ta pairs at 6.80 Å and half at 7.89 Å", "energy_meV_per_magnetic_atom": -0.2}, {"order": "spins opposed in half of the Ta–Ta pairs at 6.80 Å and all at 7.89 Å", "energy_meV_per_magnetic_atom": -0.2}, {"order": "spins opposed in half of the Ta–Ta pairs at 6.80 Å and none at 7.89 Å", "energy_meV_per_magnetic_atom": -0.1}, {"order": "parallel spins", "energy_meV_per_magnetic_atom": 0}, {"order": "spins opposed in all of the Ta–Ta pairs at 6.80 Å and none at 7.89 Å", "energy_meV_per_magnetic_atom": 1.2}]}, "ground_state": {"method": "r²SCAN+rVV10", "program": "dft", "energy_above_hull_meV_per_atom": 86}, "notes_on_the_results": {"notes": ["By their coarse meshes of k-points, the list's energies can be several meV off.", "The runs in the list of orders had another structure, spin state or filling of the orbitals than the ground state, so their energies don't measure the coupling of its spins.", "The magnetic order is undecided, since the lowest states are too close to rank with confidence. One of them has opposed spins and no net moment, and the values are for another.", "No state is clearly lower than this one, of those found from 16 collinear starts. The list's distances and energies, per Ta, are from rougher runs with fewer k-points, on one structure close to the final one. With the two compared states relaxed and with the full k-points, the best other state lies 0.2 meV per Ta lower. That is so slight that parallel spins are shown by convention. In the rougher runs, an opposed order at −0.2 meV per Ta has a gap in r²SCAN+rVV10 that is 0.16 eV wider than parallel spins'. The list leaves out further states, from +0.2 up.", "Parallel spins gain 116 meV per Ta on leaving the crystal's symmetry, under which the electrons share a degenerate level's orbitals equally. That comes from filling some of those orbitals rather than others, together with the distortion, and mostly from the filling if the atoms hardly move.", "A distortion to a lower symmetry strains the crystal by up to 0.6% and shifts atoms by up to 0.04 Å, which is averaged out in the structure that is given. Before that averaging, Ta has 6 Cl (2 at 2.40, 2 at 2.42 and 2 at 2.43 Å)."]}}